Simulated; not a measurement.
{"formula": "MnGa2Br4Cl4", "space_group": "C2/m", "property": "electric field gradients and quadrupole couplings", "method": {"name": "r²SCAN+U+rVV10 (U = 1.7 eV on Mn)", "program": "dft", "known_error": "In our tests on 74 crystals, none a known magnet or with a U, 83 quadrupole couplings lay typically 10% from the measured ones, but small ones can be far off, and in four salts with nearly degenerate d orbitals Fe's Mössbauer splittings were mostly 1.6 to 3 times too large."}, "notes": ["The gradients are for atoms at rest. Vzz is the tensor's principal value of largest size. A coupling is the size of eQVzz/h, for the isotope's tabulated quadrupole moment Q (Stone, IAEA, INDC(NDS)-0833, 2021). A site's number counts its element's sites in the structure's order.", "The gradients are those of the magnetic state, whose order, uneven filling of the orbitals or slight distortion can give a site a gradient or an asymmetry that the structure's symmetry forbids. Where it makes a site's atoms differ, the largest is given. An NQR line leaves out the hyperfine field of that order, which would split it.", "The remaining notes are on the crystal's structure and ground state.", "In our tests on five chlorides and bromides, the gap in r²SCAN with a U was up to 1.5 eV too narrow.", "r²SCAN+U+rVV10 can choose the wrong magnetic order, or give one to a crystal that really has none."], "caution": "Some of these results are doubtful; see the notes after them.", "structure": {"cell": {"a": 12.551, "b": 8.176, "c": 6.169, "beta": 92.69}, "sites": [["Mn", "2a", 0, 0, 0], ["Ga", "4i", 0.1858, 0, 0.6313], ["Br", "4i", 0.1841, 0, 0.2517], ["Br", "4i", 0.3595, 0, 0.755], ["Cl", "8j", 0.0889, 0.205, 0.7566]], "relaxed_in": "r²SCAN+U+rVV10 (U = 1.7 eV on Mn)", "starting_structure": "a calculated one from the Open Quantum Materials Database"}, "values": {"sites": {"Mn": {"Vzz_1e21_V_per_m2": -1.67, "asymmetry": 0.84, "isotope": "55Mn", "quadrupole_coupling_size_MHz": 13.3, "highest_NQR_line_MHz": 3.62}, "Ga": {"Vzz_1e21_V_per_m2": -4.47, "asymmetry": 0.67, "isotope": "69Ga", "quadrupole_coupling_size_MHz": 18.5, "highest_NQR_line_MHz": 9.89}, "Br1": {"Vzz_1e21_V_per_m2": 37.8, "asymmetry": 0.35, "isotope": "79Br", "quadrupole_coupling_size_MHz": 282, "highest_NQR_line_MHz": 144}, "Br2": {"Vzz_1e21_V_per_m2": 46.6, "asymmetry": 0.05, "isotope": "79Br", "quadrupole_coupling_size_MHz": 348, "highest_NQR_line_MHz": 174}, "Cl": {"Vzz_1e21_V_per_m2": 14.0, "asymmetry": 0.76, "Vzz_axis": "towards a neighbouring Ga", "isotope": "35Cl", "quadrupole_coupling_size_MHz": 27.8, "highest_NQR_line_MHz": 15.1}}}, "ground_state": {"method": "r²SCAN+U+rVV10", "program": "dft", "energy_above_hull_meV_per_atom": 7, "magnetic_order": "antiferromagnetic"}, "notes_on_the_results": {"notes": ["By Löwdin's projections, Cl's p orbital along the axis of Vzz holds 1.65 electrons, and the two across it 1.89 each on average. These counts move charge from anions to cations, so they compare only between sites with like neighbours, and to about 0.03 electron. In our tests such counts followed large changes of a gradient, but not always those of about 10%.", "Where the asymmetry is near 1, Vzz's sign and axis say little.", "The remaining notes are on the crystal's structure and ground state.", "The crystal's relaxation moved far from the starting structure."]}, "run_times": {"this_property": ["r²SCAN+U+rVV10 single point with electric field gradients (22 atoms, 72 k-points, spin-polarised): 37 s on 16 vCPUs (AMD EPYC).", "r²SCAN+U+rVV10 single point (22 atoms, 72 k-points, spin-polarised): 1.8 min on 16 vCPUs (Intel Xeon).", "Together these used 39 vCPU-minutes."]}}